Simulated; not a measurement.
{"formula": "BeSiP2", "space_group": "I-42d", "property": "doping limits", "method": {"name": "r²SCAN supercells of the charged native defects, at one k-point, corrected for their size, and set against HSE06's band edges", "program": "VASP 6.6.1, with our DFT code for the band edges and the permittivity, and pydefect 0.10.1 for the correction", "known_error": "Where two crystals' limits differed by 0.75 eV or more, the one with the lower value had reached the higher measured carrier density in 26 of 26 p-type pairs, mostly against three oxides, and 36 of 47 n-type ones, and in wide gaps the limits can be too hopeful by 0.7 eV or more."}, "notes": ["The limits are from vacancies of Be, Si and P; interstitial Be, Si and P; the antisites P on Be, P on Si, Be on P, Si on Be, Be on Si and Si on P. Net charges are in brackets, with any spin. With its electrons paired, each is taken at its usual charges, or, if it has none, at growing charges of both signs, up to one that is too great for it, and beyond 4 only as far as its ions' full charges lead. Unpaired electrons are tried where one of those states has a level for them. A listed state needn't be the defect's stable one anywhere in the gap, and at a high charge may include carriers that the host traps beside it. The supercell has 48 atoms, and its images lie 9.6 Å apart. There, at one mean-value k-point, away from Γ, VASP relaxed 63 defect structures with PBEsol, and then, with r²SCAN, each defect's best at each charge that it held. A relaxation stops, often at its first step in the second functional, once it is predicted to gain under 4 meV more in the first or 8 meV in the second, and that gain is counted. One that runs out of steps may have up to 50 meV left. The size correction (after Kumagai and Oba) uses a static permittivity of 9.7 to 10.1 by axis.", "A limit is the Fermi level at which the first of these native defects costs nothing, and says nothing of whether a dopant dissolves or is shallow.", "The remaining notes are on the crystal's structure and ground state.", "The gap in r²SCAN is typically 20 to 30% too narrow, by our tests."], "values": {"host_band_gap_eV": 1.87, "p_type_limit_above_valence_band_eV": -0.02, "n_type_limit_below_conduction_band_eV": -0.39, "growth_for_these_limits": "the best for each doping"}, "structure": {"cell": {"a": 5.117, "c": 10.201}, "sites": [["Be", "4a", 0, 0, 0], ["Si", "4b", 0, 0, 0.5], ["P", "8d", 0.2367, 0.25, 0.125]], "relaxed_in": "r²SCAN", "starting_structure": "a calculated one from the Alexandria database"}, "ground_state": {"method": "r²SCAN", "program": "our DFT code", "energy_above_hull_meV_per_atom": 0, "magnetic_order": "none"}, "notes_on_the_results": {"notes": ["Aligned by the mean electrostatic potential, HSE06's valence-band top lies 0.33 eV below r²SCAN's, and its conduction-band bottom 0.07 eV above r²SCAN's, whose gap is 1.47 eV with the supercell's settings. The chemical potentials are bounded by the crystal's competing phases, calculated in our DFT code with r²SCAN at 0 K. Any lower form of its own formula is ignored.", "p-type limit: −0.02 eV, counted from the valence-band top into the gap, and so inside the band. Only with the Fermi level there would P on Si (+) and Si on Be (2+) cost nothing. By HSE06's edges that is too near the edge to tell whether p-type doping is hindered. This is in the growth that favours p-type doping most, with chemical potentials, counted from the elements at 0 K, of −0.22 eV for Be, −0.60 eV for Si and −0.49 eV for P, in equilibrium with solid Be₃P₂ (structure by analogy). The limit depends on how stable solid Be₃P₂ really is, for which only a predicted structure was used.", "In that growth, with the Fermi level at the valence-band top, the formation energies, in the order in which the donors would pin it, are 0.02 eV for P on Si (+), 0.03 eV for Si on Be (2+), 0.60 eV for interstitial Be (2+), 1.47 eV for P on Be (3+), 1.85 eV for P on Be (2+, spin 1/2), 2.92 eV for Be on P (3+), 5.17 eV for interstitial Si (4+), 3.93 eV for interstitial P (3+), 4.02 eV for interstitial Si (3+, spin 1/2), 2.94 eV for Be on P (2+, spin 1/2), 3.27 eV for interstitial Si (2+), 3.61 eV for interstitial P (2+, spin 1/2), 2.01 eV for the P vacancy (+), 2.06 eV for interstitial Be (+, spin 1/2), 2.65 eV for Be on P (+), 2.70 eV for P on Be (+), 3.44 eV for interstitial P (+) and 4.52 eV for interstitial Si (+, spin 1/2). Where a defect costs more at a greater charge, by these energies it never takes that charge with the Fermi level in the gap. P on Si (+) has 4 P at 2.22 Å, where Si had 4 P at 2.25 Å.", "n-type limit: −0.39 eV, counted from the conduction-band bottom into the gap, and so inside the band. Only with the Fermi level there would the Be vacancy (2−) and Be on Si (2−) cost nothing. This is in the growth that favours n-type doping most, with chemical potentials, counted from the elements at 0 K, of −1.11 eV for Be, 0.00 eV for Si and −0.35 eV for P, in equilibrium with elemental Si.", "In that growth, with the Fermi level at the conduction-band bottom, the formation energies, in the order in which the acceptors would pin it, are 0.77 eV for the Be vacancy (2−), 0.77 eV for Be on Si (2−), 1.03 eV for Si on P (−), 4.52 eV for the Si vacancy (4−), 3.77 eV for the Si vacancy (3−, spin 1/2), 1.44 eV for the Be vacancy (−, spin 1/2), 5.25 eV for the P vacancy (3−), 5.66 eV for Be on P (3−), 1.98 eV for Be on Si (−, spin 1/2), 4.12 eV for the P vacancy (2−, spin 1/2), 6.71 eV for interstitial P (3−), 4.55 eV for Be on P (2−, spin 1/2), 3.18 eV for the P vacancy (−), 4.00 eV for interstitial P (−) and 4.12 eV for Be on P (−, spin 1). Where a defect costs more at a greater charge, by these energies it never takes that charge with the Fermi level in the gap. Around the Be vacancy (2−), its 4 nearest P (at first 2.17 Å away) move about 0.05 Å inwards.", "The P vacancy (3+), the P vacancy (2+), Be on P (5+) and Be on P (4+) are left out, since each doesn't hold that charge here, and takes electrons from the valence band or from distant atoms. Interstitial P (2−) is left out, since it doesn't hold that charge here, and gives electrons to the conduction band or to distant atoms. Whether a defect holds a charge was tested only in PBEsol or r²SCAN, so a state that is left out might be held with the Fermi level between r²SCAN's band edge and HSE06's. Both limits lie beyond r²SCAN's own band edges, so such a state could pin the Fermi level sooner. A hole or an electron in a wide orbital that is made of a band's own states is taken to move with that band's edge from r²SCAN to HSE06. The formation energies above include that change, which is 0.07 eV for interstitial Be (+, spin 1/2), 0.66 eV for interstitial Si (4+), 0.13 eV for the P vacancy (3−), 0.07 eV for the P vacancy (2−, spin 1/2) and 0.33 eV for Be on Si (−, spin 1/2)."]}, "run_times": {"this_property": ["Our DFT code, r²SCAN single point (8 atoms, 75 k-points): 4 s on 4 vCPUs (Intel Xeon 6975P-C).", "Our DFT code, HSE06 single point with band energies (8 atoms, 147 k-points, bands at 2 k-points): 4.2 min on 16 vCPUs (Intel Xeon).", "Our DFT code, r²SCAN single point with band energies (8 atoms, 147 k-points, bands at 4 k-points): 6 s on 4 vCPUs (Intel Xeon).", "Our DFT code, r²SCAN DFPT Γ-point phonons, permittivity and Born charges with their ground state (8 atoms, 200 k-points, 600-point k-mesh for the density and further k-points of its own for the field's response): 17 s on 16 vCPUs (AMD EPYC).", "pydefect, finite-size charge corrections, 97 runs: 1 to 3 s each on 4 vCPUs, summing to 4.1 min.", "Its runs, timed or not, include those on the perfect crystal, and any on an element, but not those behind its hull of competing phases."]}}